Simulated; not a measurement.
{"formula": "C19H15OP", "space_group": "P-1", "property": "effective masses", "method": {"name": "r²SCAN+rVV10 without spin–orbit coupling or phonons, as the bare bands' conductivity masses, averaged over each edge's carriers at 300 K", "program": "The DFT code and BoltzTraP2 26.3.1"}, "notes": ["A carrier's mass is the harmonic mean over directions.", "The distance to the next band is the least at one k-point, among the states within 0.1 eV of the edge.", "A density-of-states mass gives the effective density of states at 300 K, and can lie under the conductivity mass where a band isn't parabolic.", "Values are capped at 50 mₑ. A heavier mass is only rough, and the interpolation's noise can make it far too light.", "Coordinates of k are in the reciprocal axes of the conventional cell.", "The remaining notes are on the crystal's structure and ground state.", "In a crystal of molecules, the gap in r²SCAN+rVV10 was typically 35 to 45% narrower than by G₀W₀ in our tests."], "structure": {"cell": {"a": 8.304, "b": 10.131, "c": 10.062, "alpha": 106.15, "beta": 102.81, "gamma": 110.89}, "sites": [["C", "2i", 0.0275, 0.0606, 0.3667], ["C", "2i", -0.0055, 0.6981, -0.006], ["C", "2i", 0.0412, 0.1977, 0.4573], ["C", "2i", 0.0843, 0.6314, 0.4433], ["C", "2i", 0.0567, 0.8299, 0.965], ["C", "2i", 0.1153, 0.7779, 0.5492], ["C", "2i", 0.0926, 0.6967, 0.1251], ["C", "2i", 0.145, 0.0531, 0.7335], ["C", "2i", 0.2157, 0.9604, 0.0664], ["C", "2i", 0.2506, 0.8268, 0.2267], ["C", "2i", 0.2921, 0.8936, 0.6501], ["C", "2i", 0.3023, 0.0306, 0.7415], ["C", "2i", 0.3148, 0.9607, 0.1985], ["C", "2i", 0.3627, 0.5878, 0.8779], ["C", "2i", 0.384, 0.7052, 0.8272], ["C", "2i", 0.4549, 0.3835, 0.3207], ["C", "2i", 0.4294, 0.483, 0.8271], ["C", "2i", 0.4781, 0.5021, 0.2714], ["C", "2i", 0.474, 0.7195, 0.7262], ["H", "2i", -0.0187, 0.8317, 0.8631], ["H", "2i", 0.0615, 0.4441, 0.6302], ["H", "2i", 0.1307, 0.4021, 0.0848], ["H", "2i", 0.0447, 0.5946, 0.1491], ["H", "2i", 0.1489, 0.0416, 0.3754], ["H", "2i", 0.1741, 0.2884, 0.5369], ["H", "2i", 0.1566, 0.1601, 0.8066], ["H", "2i", 0.2613, 0.0628, 0.0427], ["H", "2i", 0.2923, 0.5778, 0.9561], ["H", "2i", 0.324, 0.8257, 0.33], ["H", "2i", 0.3288, 0.7848, 0.8655], ["H", "2i", 0.3843, 0.3734, 0.3986], ["H", "2i", 0.4256, 0.5831, 0.312], ["H", "2i", 0.4347, 0.121, 0.8214], ["H", "2i", 0.4098, 0.3902, 0.8649], ["P", "2i", 0.498, 0.8657, 0.6488], ["O", "2i", 0.2039, 0.5908, 0.4306]], "relaxed_in": "r²SCAN+rVV10", "starting_structure": "a measured one from the Crystallography Open Database"}, "values": {"electron_mass_mₑ": 10, "electron_masses_by_direction_mₑ": {"at 11° from b": 4.8, "at 11° from a": 14, "at 4° from the normal to the ab plane": "over 50"}, "electron_density_of_states_mass_mₑ": 7.8, "effective_density_of_conduction_states_at_300_K_per_cm3": 5.5e+20, "conduction_bottom_at": "zone-boundary point k = (0, 0.5, −0.5)", "distance_to_the_next_conduction_band_eV": 0.04, "hole_mass_mₑ": 22, "hole_masses_by_direction_mₑ": {"at 14° from the normal to the bc plane": 12, "at 13° from [011]": 24, "at 11° from [01−1]": "over 50"}, "hole_density_of_states_mass_mₑ": 9.4, "effective_density_of_valence_states_at_300_K_per_cm3": 7.2e+20, "valence_top_at": "zone-boundary point k = (0, 0.5, −0.5)", "distance_to_the_next_valence_band_eV": 0.04}, "ground_state": {"method": "r²SCAN+rVV10", "program": "dft", "energy_above_hull_meV_per_atom": 209, "magnetic_order": "none"}, "notes_on_the_results": {"notes": ["Electrons, whose edge lies at the zone-boundary point k = (0, 0.5, −0.5): 4.84 mₑ at 11° from b, 13.7 at 11° from a and 58 at 4° from the normal to the ab plane, with a harmonic mean of 10.1. Their density-of-states mass, with all bands and valleys, is 7.82 mₑ. At the edge's own wavevector, the next band lies 0.25 eV higher. Among the states within 0.1 eV of the edge, that vertical distance falls to about 0.04 eV.", "Holes, whose edge lies at the zone-boundary point k = (0, 0.5, −0.5): 11.8 mₑ at 14° from the normal to the bc plane, 23.8 at 13° from [011] and 96 at 11° from [01−1], with a harmonic mean of 21.9. Their density-of-states mass, with all bands and valleys, is 9.37 mₑ. At the edge's own wavevector, the next band lies 0.13 eV lower. Among the states within 0.1 eV of the edge, that vertical distance falls to about 0.04 eV.", "The remaining notes are on the crystal's structure and ground state.", "Its volume ends 8% smaller than in the measured structure from which it began. The calculation leaves out thermal and zero-point expansion."], "on_the_method": {"known_error": "We have no test on crystals of molecules or on bands as narrow as its electrons' and holes', whose masses depend strongly on the functional, and whose real carriers often hop as small polarons."}}, "run_times": {"this_property": ["r²SCAN+rVV10 single point with band energies, 5 runs (72 atoms, 18 k-points): from 13 s (bands at 14 k-points) to 2.6 min (bands at 320 k-points) on 16 vCPUs, summing to 5.3 min.", "BoltzTraP2, band interpolation and Boltzmann transport (72 atoms, 4 bands, 312 irreducible k-points): 3 s on 4 vCPUs (AMD EPYC).", "Together these used 86 vCPU-minutes."]}}